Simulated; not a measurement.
{"pair": "He–Tl", "atomic_numbers": [2, 81], "series": ["Short-range repulsion between He and another atom", "Short-range repulsion between Tl and another atom"], "about": "The energy of two neutral atoms as they're pushed together, over that of the separate atoms in the same method. It sets how an ion scatters and slows in plasma etching, sputtering and implantation. Each value is that of the lowest electronic state found with the nuclei at rest. A real collision can be too fast to stay in that state, and can eject electrons, and in a solid the neighbours change the last few eV.", "method": "All-electron calculations in PySCF, spin-unrestricted, with scalar relativity (spin-free X2C), Gaussian nuclei, density fitting and no spin–orbit coupling. The basis is Dyall's uncontracted all-electron triple-zeta one, to which we added even-tempered diffuse functions, and d and f functions in its gaps. It has no counterpoise correction. Of the functionals, r²SCAN is the main one, and only ωB97M-V has a term for dispersion.", "search": "At each distance r²SCAN searched the spins and the numbers of filled σ, π, δ and φ orbitals, in the like double-zeta basis, with real orbitals and the symmetry C2v. It moved one electron at a time, tried the neighbouring distances' configurations and orbitals, and tried opposite spins on the two atoms. The other methods ranked up to twelve of its configurations within 2 eV of its lowest, in that basis. Its own lowest few and each of theirs were then run in the triple-zeta basis, where each method gives its lowest. They all start from r²SCAN's orbitals, so they can miss a state that it puts higher or lacks, as where Hartree–Fock would part the two spins further, or slide into another of the same symmetry. No solution's stability was tested, so one may be a saddle point, and too high. For each free atom, up to eight within 2 eV were run in every method. A d-block atom was also run from every high-spin filling of its s and d orbitals, and of their hybrids. Under about 100 eV, Hartree–Fock then made a like search of its own for the pair, and gives the lower of its two results. MP2 and CCSD(T) weren't run on that search's states.", "correlated_methods": "CCSD(T) is unrestricted MP2 in the triple-zeta basis, plus the difference between CCSD(T) and MP2 in the double-zeta one, without its highest empty orbitals. For the pair it's the lowest over the configurations that are lowest in r²SCAN, ωB97M-V or MP2. A run with an amplitude over 0.6 has broken down, and isn't counted, for the pair or for an atom. CCSD(T) also needs the same Hartree–Fock determinant in both bases. So under 100 eV it isn't given where a jump in the difference between their MP2 correlation energies suggests otherwise, as at about 0.2% of points. MP2 and CCSD(T) correlate the outer 15 of the 83 electrons, and are given only at distances where a gap still lies between those and the rest. In MP2 tests of four heavy pairs that freeze shallow shells, that raised the repulsion by up to 4% at 20 to 110 eV, and by up to 16% at a few eV.", "formulas": "ZBL, Kr–C and Molière aren't calculations of this pair. They're the general screened Coulomb formulas that simulators of sputtering and implantation use, with the last two on Firsov's screening length, as in SDTrimSP's manual (Mutzke et al., report IPP 2019-02).", "numerical_checks": "A sample of 89 pairs was searched again, about twice as widely. Atoms with open d shells are the hardest to search, and there is one such atom in 39 of those pairs, and two in 14. Of the sample's 1845 distances, the second search was over 0.05 eV lower at 5 (at worst by 0.08 eV, for Mg–La at 2.2 Å, or 4% of its energy of 2.11 eV), and the first at 4 (at worst by 0.12 eV, for Br–Zr at 2 Å, or 7.1% of its energy of -1.67 eV). At 24 test geometries of 12 pairs, a much finer grid, exact integrals on the same density, and dropping fewer nearly dependent functions each moved r²SCAN's repulsion by at most 0.004 eV, and at most 0.7%.", "lab_check": "This sort of pair hasn't been checked against measurements, which we have only for pairs of noble gases. Pairs of noble gases missed our check against 26 curves of 14 pairs, which were fitted to the scattering of fast beams between 1954 and 1974, and mostly come from one review (Leonas, Sov. Phys. Usp. 15, 266 (1973)). At the middles of those curves, from 0.4 to 78 eV, r²SCAN's closest approach is off by a mean 5.4% (the mark was 5%, the signed mean is +3.7% and the worst 13%), CCSD(T)'s by 5.4% and the ZBL formula's by 9.7%. In its changes between pairs, of a mean 0.61 Å, r²SCAN is off by 21% (the mark was a third), with the right sign in 219 of the 222 over 0.1 Å.", "doubts": ["All the methods lack spin–orbit coupling, which is strong in Tl. In rough tests of six pairs with W, Pt, Pb or Bi (smeared r²SCAN without spin, in the double-zeta basis), it raised the repulsion by 8 to 48% at 2 to 5 eV, and moved it by up to 5% near 35 eV, and by at most 0.6% over 200 eV. So the last few eV are probably too low, and the free atom's spin needn't be the real one's."], "free_atoms_in_r²SCAN": {"He": {"spin": 0, "highest_filled_level_eV": -16.54}, "Tl": {"spin": 1, "highest_filled_level_eV": -2.89}}, "energies_eV": [{"distance_Å": 0.1, "r²SCAN": 9838.6, "LDA": 9837.0, "PBE0": 9837.4, "ωB97M-V": 9837.8, "Hartree–Fock": 9836.6, "MP2": 9835.8, "CCSD(T)": 9836.2, "ZBL": 10918.5, "Kr–C": 10247.1, "Molière": 9803.5}, {"distance_Å": 0.125, "r²SCAN": 6696.9, "LDA": 6695.2, "PBE0": 6695.7, "ωB97M-V": 6696.1, "Hartree–Fock": 6694.8, "MP2": 6694.0, "CCSD(T)": 6694.4, "ZBL": 7527.2, "Kr–C": 6979.6, "Molière": 6689.6}, {"distance_Å": 0.15, "r²SCAN": 4760.7, "LDA": 4759.7, "PBE0": 4759.9, "ωB97M-V": 4760.2, "Hartree–Fock": 4758.6, "MP2": 4757.8, "CCSD(T)": 4758.2, "ZBL": 5448.9, "Kr–C": 5008.3, "Molière": 4812.0}, {"distance_Å": 0.2, "r²SCAN": 2646.0, "LDA": 2645.7, "PBE0": 2645.7, "ωB97M-V": 2645.8, "Hartree–Fock": 2644.2, "MP2": 2643.4, "CCSD(T)": 2643.7, "ZBL": 3138.4, "Kr–C": 2855.1, "Molière": 2774.0}, {"distance_Å": 0.25, "r²SCAN": 1634.4, "LDA": 1633.7, "PBE0": 1634.2, "ωB97M-V": 1634.5, "Hartree–Fock": 1633.3, "MP2": 1632.6, "CCSD(T)": 1632.9, "ZBL": 1962.7, "Kr–C": 1776.5, "Molière": 1764.2}, {"distance_Å": 0.3, "r²SCAN": 1085.0, "LDA": 1083.9, "PBE0": 1084.9, "ωB97M-V": 1085.2, "Hartree–Fock": 1084.8, "MP2": 1084.2, "CCSD(T)": 1084.4, "ZBL": 1297.2, "Kr–C": 1169.8, "Molière": 1198.4}, {"distance_Å": 0.35, "r²SCAN": 750.1, "LDA": 748.8, "PBE0": 750.0, "ωB97M-V": 750.3, "Hartree–Fock": 750.3, "MP2": 749.8, "CCSD(T)": 750.0, "ZBL": 893.1, "Kr–C": 801.8, "Molière": 852.1}, {"distance_Å": 0.4, "r²SCAN": 531.5, "LDA": 530.3, "PBE0": 531.5, "ωB97M-V": 531.7, "Hartree–Fock": 531.8, "MP2": 531.4, "CCSD(T)": 531.6, "ZBL": 634.8, "Kr–C": 566.6, "Molière": 625.9}, {"distance_Å": 0.45, "r²SCAN": 384.5, "LDA": 383.4, "PBE0": 384.5, "ωB97M-V": 384.6, "Hartree–Fock": 384.8, "MP2": 384.4, "CCSD(T)": 384.6, "ZBL": 463.0, "Kr–C": 410.2, "Molière": 470.8}, {"distance_Å": 0.5, "r²SCAN": 283.9, "LDA": 282.7, "PBE0": 283.8, "ωB97M-V": 283.9, "Hartree–Fock": 284.0, "MP2": 283.7, "CCSD(T)": 283.9, "ZBL": 344.9, "Kr–C": 303.0, "Molière": 360.4}, {"distance_Å": 0.6, "r²SCAN": 163.5, "LDA": 162.3, "PBE0": 163.5, "ωB97M-V": 163.6, "Hartree–Fock": 163.8, "MP2": 163.4, "CCSD(T)": 163.6, "ZBL": 201.4, "Kr–C": 173.6, "Molière": 219.2}, {"distance_Å": 0.7, "r²SCAN": 100.1, "LDA": 98.65, "PBE0": 99.95, "ωB97M-V": 100.1, "Hartree–Fock": 100.6, "MP2": 100.1, "CCSD(T)": 100.2, "ZBL": 123.8, "Kr–C": 104.7, "Molière": 137.9}, {"distance_Å": 0.8, "r²SCAN": 63.65, "LDA": 62.23, "PBE0": 63.55, "ωB97M-V": 63.7, "Hartree–Fock": 64.58, "MP2": 63.7, "CCSD(T)": 63.86, "ZBL": 79.08, "Kr–C": 65.62, "Molière": 88.78}, {"distance_Å": 0.9, "r²SCAN": 41.39, "LDA": 40.09, "PBE0": 41.32, "ωB97M-V": 41.45, "Hartree–Fock": 42.5, "MP2": 41.45, "CCSD(T)": 41.59, "ZBL": 52.03, "Kr–C": 42.37, "Molière": 58.11}, {"distance_Å": 1.0, "r²SCAN": 27.28, "LDA": 26.17, "PBE0": 27.23, "ωB97M-V": 27.33, "Hartree–Fock": 28.19, "MP2": 27.34, "CCSD(T)": 27.44, "ZBL": 35.05, "Kr–C": 27.99, "Molière": 38.53}, {"distance_Å": 1.1, "r²SCAN": 18.18, "LDA": 17.25, "PBE0": 18.16, "ωB97M-V": 18.24, "Hartree–Fock": 18.91, "MP2": 18.26, "CCSD(T)": 18.32, "ZBL": 24.09, "Kr–C": 18.82, "Molière": 25.81}, {"distance_Å": 1.2, "r²SCAN": 12.26, "LDA": 11.48, "PBE0": 12.25, "ωB97M-V": 12.32, "Hartree–Fock": 12.85, "MP2": 12.35, "CCSD(T)": 12.38, "ZBL": 16.84, "Kr–C": 12.83, "Molière": 17.43}, {"distance_Å": 1.3, "r²SCAN": 8.368, "LDA": 7.702, "PBE0": 8.372, "ωB97M-V": 8.429, "Hartree–Fock": 8.862, "MP2": 8.459, "CCSD(T)": 8.474, "ZBL": 11.95, "Kr–C": 8.842, "Molière": 11.86}, {"distance_Å": 1.4, "r²SCAN": 5.771, "LDA": 5.2, "PBE0": 5.784, "ωB97M-V": 5.832, "Hartree–Fock": 6.2, "MP2": 5.865, "CCSD(T)": 5.871, "ZBL": 8.599, "Kr–C": 6.147, "Molière": 8.112}, {"distance_Å": 1.5, "r²SCAN": 4.014, "LDA": 3.521, "PBE0": 4.033, "ωB97M-V": 4.073, "Hartree–Fock": 4.395, "MP2": 4.107, "CCSD(T)": 4.11, "ZBL": 6.266, "Kr–C": 4.304, "Molière": 5.579}, {"distance_Å": 1.6, "r²SCAN": 2.809, "LDA": 2.381, "PBE0": 2.83, "ωB97M-V": 2.863, "Hartree–Fock": 3.151, "MP2": 2.896, "CCSD(T)": 2.9, "ZBL": 4.62, "Kr–C": 3.031, "Molière": 3.854}, {"distance_Å": 1.8, "r²SCAN": 1.389, "LDA": 1.065, "PBE0": 1.408, "ωB97M-V": 1.426, "Hartree–Fock": 1.66, "MP2": 1.455, "CCSD(T)": 1.462, "ZBL": 2.593, "Kr–C": 1.524, "Molière": 1.86}, {"distance_Å": 2.0, "r²SCAN": 0.686, "LDA": 0.442, "PBE0": 0.699, "ωB97M-V": 0.706, "Hartree–Fock": 0.89, "MP2": 0.728, "CCSD(T)": 0.737, "ZBL": 1.511, "Kr–C": 0.777, "Molière": 0.909}, {"distance_Å": 2.2, "r²SCAN": 0.334, "LDA": 0.153, "PBE0": 0.34, "ωB97M-V": 0.34, "Hartree–Fock": 0.48, "MP2": 0.355, "CCSD(T)": 0.364, "ZBL": 0.908, "Kr–C": 0.401, "Molière": 0.449}, {"distance_Å": 2.4, "r²SCAN": 0.158, "LDA": 0.025, "PBE0": 0.159, "ωB97M-V": 0.156, "Hartree–Fock": 0.258, "MP2": 0.164, "CCSD(T)": 0.172, "ZBL": 0.561, "Kr–C": 0.209, "Molière": 0.223}, {"distance_Å": 2.6, "r²SCAN": 0.072, "LDA": -0.025, "PBE0": 0.069, "ωB97M-V": 0.065, "Hartree–Fock": 0.137, "MP2": 0.069, "CCSD(T)": 0.075, "ZBL": 0.354, "Kr–C": 0.109, "Molière": 0.112}, {"distance_Å": 2.8, "r²SCAN": 0.031, "LDA": -0.039, "PBE0": 0.025, "ωB97M-V": 0.022, "Hartree–Fock": 0.072, "MP2": 0.023, "CCSD(T)": 0.027, "ZBL": 0.227, "Kr–C": 0.058, "Molière": 0.056}], "closest_approach": {"about": "The turning point of a head-on collision with that energy in the centre-of-mass frame, by interpolating each method's energies.", "values": [{"energy_eV": 1, "distance_Å": {"r²SCAN": 1.893, "LDA": 1.815, "PBE0": 1.898, "ωB97M-V": 1.901, "Hartree–Fock": 1.962, "MP2": 1.909, "CCSD(T)": 1.911, "ZBL": 2.161, "Kr–C": 1.925, "Molière": 1.973}, "formulas'_errors_in_%_of_r²SCAN's_distance": {"ZBL": 14.2, "Kr–C": 1.7, "Molière": 4.2}, "of_the_methods_but_Hartree–Fock": {"spread_in_%_of_r²SCAN's_distance": 5.1, "against_ZBL": "all stop the atoms closer together"}}, {"energy_eV": 3, "distance_Å": {"r²SCAN": 1.582, "LDA": 1.541, "PBE0": 1.584, "ωB97M-V": 1.587, "Hartree–Fock": 1.615, "MP2": 1.59, "CCSD(T)": 1.59, "ZBL": 1.748, "Kr–C": 1.603, "Molière": 1.668}, "formulas'_errors_in_%_of_r²SCAN's_distance": {"ZBL": 10.5, "Kr–C": 1.4, "Molière": 5.5}, "of_the_methods_but_Hartree–Fock": {"spread_in_%_of_r²SCAN's_distance": 3.1, "against_ZBL": "all stop the atoms closer together"}}, {"energy_eV": 10, "distance_Å": {"r²SCAN": 1.253, "LDA": 1.234, "PBE0": 1.253, "ωB97M-V": 1.255, "Hartree–Fock": 1.267, "MP2": 1.255, "CCSD(T)": 1.256, "ZBL": 1.354, "Kr–C": 1.267, "Molière": 1.345}, "formulas'_errors_in_%_of_r²SCAN's_distance": {"ZBL": 8.0, "Kr–C": 1.1, "Molière": 7.3}, "of_the_methods_but_Hartree–Fock": {"spread_in_%_of_r²SCAN's_distance": 1.7, "against_ZBL": "all stop the atoms closer together"}}, {"energy_eV": 30, "distance_Å": {"r²SCAN": 0.977, "LDA": 0.968, "PBE0": 0.976, "ωB97M-V": 0.977, "Hartree–Fock": 0.985, "MP2": 0.977, "CCSD(T)": 0.978, "ZBL": 1.041, "Kr–C": 0.983, "Molière": 1.062}, "formulas'_errors_in_%_of_r²SCAN's_distance": {"ZBL": 6.5, "Kr–C": 0.6, "Molière": 8.7}, "of_the_methods_but_Hartree–Fock": {"spread_in_%_of_r²SCAN's_distance": 1.1, "against_ZBL": "all stop the atoms closer together"}}, {"energy_eV": 100, "distance_Å": {"r²SCAN": 0.7, "LDA": 0.697, "PBE0": 0.7, "ωB97M-V": 0.7, "Hartree–Fock": 0.701, "MP2": 0.7, "CCSD(T)": 0.7, "ZBL": 0.747, "Kr–C": 0.709, "Molière": 0.773}, "formulas'_errors_in_%_of_r²SCAN's_distance": {"ZBL": 6.6, "Kr–C": 1.3, "Molière": 10.3}, "of_the_methods_but_Hartree–Fock": {"spread_in_%_of_r²SCAN's_distance": 0.5, "against_ZBL": "all stop the atoms closer together"}}, {"energy_eV": 300, "distance_Å": {"r²SCAN": 0.4907, "LDA": 0.49, "PBE0": 0.4907, "ωB97M-V": 0.4907, "Hartree–Fock": 0.4907, "MP2": 0.4906, "CCSD(T)": 0.4907, "ZBL": 0.525, "Kr–C": 0.502, "Molière": 0.536}, "formulas'_errors_in_%_of_r²SCAN's_distance": {"ZBL": 7.0, "Kr–C": 2.3, "Molière": 9.2}, "of_the_methods_but_Hartree–Fock": {"spread_in_%_of_r²SCAN's_distance": 0.1, "against_ZBL": "all stop the atoms closer together"}}, {"energy_eV": 1000, "distance_Å": {"r²SCAN": 0.3107, "LDA": 0.3105, "PBE0": 0.3107, "ωB97M-V": 0.3107, "Hartree–Fock": 0.3107, "MP2": 0.3106, "CCSD(T)": 0.3106, "ZBL": 0.3344, "Kr–C": 0.3202, "Molière": 0.3258}, "formulas'_errors_in_%_of_r²SCAN's_distance": {"ZBL": 7.6, "Kr–C": 3.1, "Molière": 4.9}, "of_the_methods_but_Hartree–Fock": {"spread_in_%_of_r²SCAN's_distance": 0.1, "against_ZBL": "all stop the atoms closer together"}}, {"energy_eV": 3000, "distance_Å": {"r²SCAN": 0.1884, "LDA": 0.1884, "PBE0": 0.1884, "ωB97M-V": 0.1884, "Hartree–Fock": 0.1883, "MP2": 0.1883, "CCSD(T)": 0.1883, "ZBL": 0.2045, "Kr–C": 0.1952, "Molière": 0.1922}, "formulas'_errors_in_%_of_r²SCAN's_distance": {"ZBL": 8.6, "Kr–C": 3.6, "Molière": 2.0}, "of_the_methods_but_Hartree–Fock": {"spread_in_%_of_r²SCAN's_distance": 0.0, "against_ZBL": "all stop the atoms closer together"}}]}, "momentum_transfer_cross_section": {"about": "The classical scattering integral of 1 − cos θ over the impact area, at that energy in the centre-of-mass frame, by our own quadrature. A calculated curve counts only where it's positive, so the pair's attraction is left out. The nuclear stopping is the energy that the moving atom loses to one at rest, integrated over the impact area, and so is that area times half its loss in a head-on collision. It's for the elements' mean masses, and leaves out electronic stopping.", "values": [{"energy_eV": 100, "area_Å²": {"r²SCAN": 1.93, "LDA": 1.9, "PBE0": 1.92, "ωB97M-V": 1.93, "Hartree–Fock": 1.94, "MP2": 1.93, "CCSD(T)": 1.93, "ZBL": 2.18, "Kr–C": 1.96, "Molière": 2.32}, "formulas'_errors_in_%_of_r²SCAN's_area": {"ZBL": 13.0, "Kr–C": 1.7, "Molière": 20.5}, "nuclear_stopping": {"He on Tl": {"energy_in_the_laboratory_eV": 102, "eV_Å²": {"r²SCAN": 7.4, "ZBL": 8.36}}, "Tl on He": {"energy_in_the_laboratory_eV": 5206, "eV_Å²": {"r²SCAN": 378.0, "ZBL": 427.0}}}}, {"energy_eV": 300, "area_Å²": {"r²SCAN": 0.984, "LDA": 0.98, "PBE0": 0.984, "ωB97M-V": 0.984, "Hartree–Fock": 0.985, "MP2": 0.983, "CCSD(T)": 0.984, "ZBL": 1.12, "Kr–C": 1.02, "Molière": 1.2}, "formulas'_errors_in_%_of_r²SCAN's_area": {"ZBL": 14.1, "Kr–C": 3.8, "Molière": 21.5}, "nuclear_stopping": {"He on Tl": {"energy_in_the_laboratory_eV": 306, "eV_Å²": {"r²SCAN": 11.3, "ZBL": 12.9}}, "Tl on He": {"energy_in_the_laboratory_eV": 15619, "eV_Å²": {"r²SCAN": 579.0, "ZBL": 661.0}}}}, {"energy_eV": 1000, "area_Å²": {"r²SCAN": 0.422, "LDA": 0.422, "PBE0": 0.422, "ωB97M-V": 0.422, "Hartree–Fock": 0.422, "MP2": 0.422, "CCSD(T)": 0.422, "ZBL": 0.484, "Kr–C": 0.444, "Molière": 0.483}, "formulas'_errors_in_%_of_r²SCAN's_area": {"ZBL": 14.6, "Kr–C": 5.2, "Molière": 14.3}, "nuclear_stopping": {"He on Tl": {"energy_in_the_laboratory_eV": 1020, "eV_Å²": {"r²SCAN": 16.2, "ZBL": 18.6}}, "Tl on He": {"energy_in_the_laboratory_eV": 52062, "eV_Å²": {"r²SCAN": 828.0, "ZBL": 949.0}}}}, {"energy_eV": 3000, "area_Å²": {"r²SCAN": 0.168, "LDA": 0.168, "PBE0": 0.168, "ωB97M-V": 0.168, "Hartree–Fock": 0.168, "MP2": 0.168, "CCSD(T)": 0.168, "ZBL": 0.197, "Kr–C": 0.18, "Molière": 0.181}, "formulas'_errors_in_%_of_r²SCAN's_area": {"ZBL": 17.3, "Kr–C": 7.3, "Molière": 7.7}, "nuclear_stopping": {"He on Tl": {"energy_in_the_laboratory_eV": 3059, "eV_Å²": {"r²SCAN": 19.3, "ZBL": 22.7}}, "Tl on He": {"energy_in_the_laboratory_eV": 156185, "eV_Å²": {"r²SCAN": 987.0, "ZBL": 1160.0}}}}]}, "electronic_states": {"about": "In r²SCAN. The screening is the energy as a share of the bare nuclei's repulsion. The spin is the excess of electrons with one spin over those with the other, or 2S. Where S² is well over S(S + 1), the determinant mixes several spin states, and its spin needn't be the true ground state's. Other methods' spins are given where their lowest configuration's differs. A dipole is positive if the second atom's end is. The next configuration's energy is over the lowest's, and is given only where one that was run lies within 1 eV. It has to differ in its numbers of σ, π, δ or φ electrons, or of doubly filled orbitals.", "values": [{"distance_Å": 0.1, "screening": 0.422, "electrons": "29 σ, 34 π, 16 δ, 4 φ", "spin": 3, "S²": 3.75, "highest_filled_level_eV": -5.42, "dipole_D": 0.06, "starts_tried": 10}, {"distance_Å": 0.125, "screening": 0.359, "electrons": "29 σ, 34 π, 16 δ, 4 φ", "spin": 3, "S²": 3.75, "highest_filled_level_eV": -5.38, "dipole_D": 0.09, "starts_tried": 11}, {"distance_Å": 0.15, "screening": 0.306, "electrons": "29 σ, 34 π, 16 δ, 4 φ", "spin": 3, "S²": 3.75, "highest_filled_level_eV": -5.35, "dipole_D": 0.1, "starts_tried": 11}, {"distance_Å": 0.2, "screening": 0.227, "electrons": "29 σ, 34 π, 16 δ, 4 φ", "spin": 3, "S²": 3.75, "highest_filled_level_eV": -5.32, "dipole_D": 0.08, "next_configuration_eV": 0.99, "starts_tried": 11}, {"distance_Å": 0.25, "screening": 0.175, "electrons": "29 σ, 34 π, 16 δ, 4 φ", "spin": 3, "S²": 3.75, "highest_filled_level_eV": -5.28, "dipole_D": 0.04, "next_configuration_eV": 0.91, "starts_tried": 11}, {"distance_Å": 0.3, "screening": 0.14, "electrons": "29 σ, 34 π, 16 δ, 4 φ", "spin": 3, "S²": 3.75, "highest_filled_level_eV": -5.21, "dipole_D": 0.0, "next_configuration_eV": 0.7, "starts_tried": 11}, {"distance_Å": 0.35, "screening": 0.113, "electrons": "29 σ, 34 π, 16 δ, 4 φ", "spin": 3, "S²": 3.75, "highest_filled_level_eV": -5.13, "dipole_D": 0.0, "next_configuration_eV": 0.44, "starts_tried": 10}, {"distance_Å": 0.4, "screening": 0.0911, "electrons": "29 σ, 34 π, 16 δ, 4 φ", "spin": 3, "S²": 3.75, "highest_filled_level_eV": -5.08, "dipole_D": 0.02, "spin_in_other_methods": {"LDA": 1, "ωB97M-V": 1}, "next_configuration_eV": 0.27, "starts_tried": 10}, {"distance_Å": 0.45, "screening": 0.0742, "electrons": "29 σ, 34 π, 16 δ, 4 φ", "spin": 3, "S²": 3.75, "highest_filled_level_eV": -5.05, "dipole_D": 0.02, "spin_in_other_methods": {"LDA": 1, "ωB97M-V": 1}, "next_configuration_eV": 0.19, "starts_tried": 10}, {"distance_Å": 0.5, "screening": 0.0608, "electrons": "29 σ, 34 π, 16 δ, 4 φ", "spin": 3, "S²": 3.75, "highest_filled_level_eV": -5.03, "dipole_D": -0.03, "spin_in_other_methods": {"LDA": 1, "ωB97M-V": 1}, "next_configuration_eV": 0.17, "starts_tried": 10}, {"distance_Å": 0.6, "screening": 0.0421, "electrons": "29 σ, 34 π, 16 δ, 4 φ", "spin": 3, "S²": 3.75, "highest_filled_level_eV": -4.96, "dipole_D": -0.25, "spin_in_other_methods": {"LDA": 1, "PBE0": 1, "ωB97M-V": 1, "CCSD(T)": 1}, "next_configuration_eV": 0.12, "starts_tried": 10}, {"distance_Å": 0.7, "screening": 0.03, "electrons": "30 σ, 33 π, 16 δ, 4 φ", "spin": 1, "S²": 0.75, "highest_filled_level_eV": -4.51, "dipole_D": -1.8, "spin_in_other_methods": {"Hartree–Fock": 3}, "next_configuration_eV": 0.07, "starts_tried": 9}, {"distance_Å": 0.8, "screening": 0.0218, "electrons": "30 σ, 33 π, 16 δ, 4 φ", "spin": 1, "S²": 0.75, "highest_filled_level_eV": -4.27, "dipole_D": -2.54, "spin_in_other_methods": {"Hartree–Fock": 3}, "next_configuration_eV": 0.46, "starts_tried": 10}, {"distance_Å": 0.9, "screening": 0.016, "electrons": "30 σ, 33 π, 16 δ, 4 φ", "spin": 1, "S²": 0.75, "highest_filled_level_eV": -3.99, "dipole_D": -3.06, "starts_tried": 10}, {"distance_Å": 1.0, "screening": 0.0117, "electrons": "30 σ, 33 π, 16 δ, 4 φ", "spin": 1, "S²": 0.75, "highest_filled_level_eV": -3.73, "dipole_D": -3.18, "starts_tried": 10}, {"distance_Å": 1.1, "screening": 0.00857, "electrons": "30 σ, 33 π, 16 δ, 4 φ", "spin": 1, "S²": 0.75, "highest_filled_level_eV": -3.53, "dipole_D": -3.01, "starts_tried": 9}, {"distance_Å": 1.2, "screening": 0.00631, "electrons": "30 σ, 33 π, 16 δ, 4 φ", "spin": 1, "S²": 0.75, "highest_filled_level_eV": -3.37, "dipole_D": -2.72, "starts_tried": 7}, {"distance_Å": 1.3, "screening": 0.00466, "electrons": "30 σ, 33 π, 16 δ, 4 φ", "spin": 1, "S²": 0.75, "highest_filled_level_eV": -3.24, "dipole_D": -2.41, "starts_tried": 6}, {"distance_Å": 1.4, "screening": 0.00346, "electrons": "30 σ, 33 π, 16 δ, 4 φ", "spin": 1, "S²": 0.75, "highest_filled_level_eV": -3.14, "dipole_D": -2.1, "starts_tried": 6}, {"distance_Å": 1.5, "screening": 0.00258, "electrons": "30 σ, 33 π, 16 δ, 4 φ", "spin": 1, "S²": 0.75, "highest_filled_level_eV": -3.07, "dipole_D": -1.82, "starts_tried": 6}, {"distance_Å": 1.6, "screening": 0.00193, "electrons": "30 σ, 33 π, 16 δ, 4 φ", "spin": 1, "S²": 0.75, "highest_filled_level_eV": -3.01, "dipole_D": -1.56, "starts_tried": 6}, {"distance_Å": 1.8, "screening": 0.00107, "electrons": "30 σ, 33 π, 16 δ, 4 φ", "spin": 1, "S²": 0.75, "highest_filled_level_eV": -2.93, "dipole_D": -1.11, "starts_tried": 6}, {"distance_Å": 2.0, "screening": 0.000588, "electrons": "30 σ, 33 π, 16 δ, 4 φ", "spin": 1, "S²": 0.75, "highest_filled_level_eV": -2.9, "dipole_D": -0.77, "starts_tried": 6}, {"distance_Å": 2.2, "screening": 0.000315, "electrons": "30 σ, 33 π, 16 δ, 4 φ", "spin": 1, "S²": 0.75, "highest_filled_level_eV": -2.88, "dipole_D": -0.52, "next_configuration_eV": 0.95, "starts_tried": 6}, {"distance_Å": 2.4, "screening": 0.000163, "electrons": "30 σ, 33 π, 16 δ, 4 φ", "spin": 1, "S²": 0.75, "highest_filled_level_eV": -2.88, "dipole_D": -0.34, "next_configuration_eV": 0.67, "starts_tried": 6}, {"distance_Å": 2.6, "screening": 8.05e-05, "electrons": "30 σ, 33 π, 16 δ, 4 φ", "spin": 1, "S²": 0.75, "highest_filled_level_eV": -2.88, "dipole_D": -0.22, "next_configuration_eV": 0.47, "starts_tried": 6}, {"distance_Å": 2.8, "screening": 3.75e-05, "electrons": "30 σ, 33 π, 16 δ, 4 φ", "spin": 1, "S²": 0.75, "highest_filled_level_eV": -2.89, "dipole_D": -0.14, "next_configuration_eV": 0.32, "starts_tried": 6}]}, "convergence_with_the_basis": [{"distance_Å": 0.2, "r²SCAN_eV": {"double_zeta": 2651.0, "triple_zeta": 2646.0, "quadruple_zeta": 2645.4}, "triple_over_quadruple_in_%": 0.0}, {"distance_Å": 0.5, "r²SCAN_eV": {"double_zeta": 286.7, "triple_zeta": 283.9, "quadruple_zeta": 283.0}, "triple_over_quadruple_in_%": 0.3}, {"distance_Å": 1.0, "r²SCAN_eV": {"double_zeta": 27.61, "triple_zeta": 27.28, "quadruple_zeta": 27.24}, "triple_over_quadruple_in_%": 0.2}, {"distance_Å": 1.6, "r²SCAN_eV": {"double_zeta": 2.839, "triple_zeta": 2.809, "quadruple_zeta": 2.805}, "triple_over_quadruple_in_%": 0.2}], "against_VASP": {"about": "How close VASP's PAW files can come. These are other runs than those above: r²SCAN without spin and with Fermi smearing of 0.3 eV, for the pair and its atoms, so that both codes treat spin and occupations alike. The values are free energies. VASP had its PBE-made files, a cubic box of 11 Å and the stated cutoff. Its error is against PySCF with all electrons, and includes those of its frozen cores, its overlapping spheres, its cutoff and its box, and that of PySCF's basis. The box's reached 3.5% in tests with Cs, at 3 eV. VASP's error is given as a percentage only where the all-electron repulsion is over 3 eV. A null is a run that didn't converge or finish, as VASP's may not where its spheres overlap far.", "values": [{"distance_Å": 0.6, "all_electrons_eV": 163.7, "VASP_eV": {"He and Tl at 400 eV": 47.04, "He and Tl_d at 400 eV": 149.5, "He_GW and Tl_sv_GW at 900 eV": 196.6}, "error_in_%": {"He and Tl at 400 eV": -71.3, "He and Tl_d at 400 eV": -8.7, "He_GW and Tl_sv_GW at 900 eV": 20.1}}, {"distance_Å": 0.7, "all_electrons_eV": 100.2, "VASP_eV": {"He and Tl at 400 eV": 34.82, "He and Tl_d at 400 eV": 95.64, "He_GW and Tl_sv_GW at 900 eV": 116.6}, "error_in_%": {"He and Tl at 400 eV": -65.2, "He and Tl_d at 400 eV": -4.5, "He_GW and Tl_sv_GW at 900 eV": 16.4}}, {"distance_Å": 0.8, "all_electrons_eV": 63.77, "VASP_eV": {"He and Tl at 400 eV": 27.72, "He and Tl_d at 400 eV": 60.89, "He_GW and Tl_sv_GW at 900 eV": 71.01}, "error_in_%": {"He and Tl at 400 eV": -56.5, "He and Tl_d at 400 eV": -4.5, "He_GW and Tl_sv_GW at 900 eV": 11.4}}, {"distance_Å": 0.9, "all_electrons_eV": 41.51, "VASP_eV": {"He and Tl at 400 eV": 22.98, "He and Tl_d at 400 eV": 38.89, "He_GW and Tl_sv_GW at 900 eV": 44.44}, "error_in_%": {"He and Tl at 400 eV": -44.6, "He and Tl_d at 400 eV": -6.3, "He_GW and Tl_sv_GW at 900 eV": 7.1}}, {"distance_Å": 1.0, "all_electrons_eV": 27.39, "VASP_eV": {"He and Tl at 400 eV": 19.06, "He and Tl_d at 400 eV": 25.36, "He_GW and Tl_sv_GW at 900 eV": 28.49}, "error_in_%": {"He and Tl at 400 eV": -30.4, "He and Tl_d at 400 eV": -7.4, "He_GW and Tl_sv_GW at 900 eV": 4.0}}, {"distance_Å": 1.1, "all_electrons_eV": 18.28, "VASP_eV": {"He and Tl at 400 eV": 15.43, "He and Tl_d at 400 eV": 17.11, "He_GW and Tl_sv_GW at 900 eV": 18.65}, "error_in_%": {"He and Tl at 400 eV": -15.6, "He and Tl_d at 400 eV": -6.4, "He_GW and Tl_sv_GW at 900 eV": 2.0}}, {"distance_Å": 1.2, "all_electrons_eV": 12.35, "VASP_eV": {"He and Tl at 400 eV": 12.13, "He and Tl_d at 400 eV": 11.91, "He_GW and Tl_sv_GW at 900 eV": 12.47}, "error_in_%": {"He and Tl at 400 eV": -1.8, "He and Tl_d at 400 eV": -3.6, "He_GW and Tl_sv_GW at 900 eV": 1.0}}, {"distance_Å": 1.3, "all_electrons_eV": 8.454, "VASP_eV": {"He and Tl at 400 eV": 9.32, "He and Tl_d at 400 eV": 8.402, "He_GW and Tl_sv_GW at 900 eV": 8.508}, "error_in_%": {"He and Tl at 400 eV": 10.2, "He and Tl_d at 400 eV": -0.6, "He_GW and Tl_sv_GW at 900 eV": 0.6}}, {"distance_Å": 1.4, "all_electrons_eV": 5.855, "VASP_eV": {"He and Tl at 400 eV": 7.029, "He and Tl_d at 400 eV": 5.926, "He_GW and Tl_sv_GW at 900 eV": 5.894}, "error_in_%": {"He and Tl at 400 eV": 20.1, "He and Tl_d at 400 eV": 1.2, "He_GW and Tl_sv_GW at 900 eV": 0.7}}, {"distance_Å": 1.5, "all_electrons_eV": 4.098, "VASP_eV": {"He and Tl at 400 eV": 5.186, "He and Tl_d at 400 eV": 4.165, "He_GW and Tl_sv_GW at 900 eV": 4.125}, "error_in_%": {"He and Tl at 400 eV": 26.5, "He and Tl_d at 400 eV": 1.6, "He_GW and Tl_sv_GW at 900 eV": 0.7}}, {"distance_Å": 1.6, "all_electrons_eV": 2.893, "VASP_eV": {"He and Tl at 400 eV": 3.714, "He and Tl_d at 400 eV": 2.933, "He_GW and Tl_sv_GW at 900 eV": 2.909}}, {"distance_Å": 1.8, "all_electrons_eV": 1.475, "VASP_eV": {"He and Tl at 400 eV": 1.742, "He and Tl_d at 400 eV": 1.487, "He_GW and Tl_sv_GW at 900 eV": 1.476}}]}, "run_times": ["a free atom's levels in PySCF, in r²SCAN and then Hartree–Fock, to choose its frozen core, 2 runs (1 atoms): 2 to 9 s each on 16 vCPUs (AMD EPYC).", "all-electron runs of a free atom in PySCF: a search of its configurations in r²SCAN, and then LDA, PBE0, ωB97M-V, Hartree–Fock, MP2 and CCSD(T), 2 runs (1 atoms): 6 to 54 s each on 16 vCPUs (AMD EPYC).", "all-electron runs of the pair at each distance in PySCF: a search of its configurations in r²SCAN, and then LDA, PBE0, ωB97M-V, Hartree–Fock, MP2 and CCSD(T) (2 atoms): 905 s on 32 vCPUs (AMD EPYC).", "a search of the pair's configurations, in all-electron Hartree–Fock in PySCF (2 atoms): 380 s on 16 vCPUs (AMD EPYC).", "all-electron r²SCAN single points without spin in PySCF, of the pair and its atoms (2 atoms): 116 s on 16 vCPUs (Intel Xeon)."]}